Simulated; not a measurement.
{"formula": "KSmP4O12", "space_group": "C2/c", "property": "phonon spectrum", "method": {"name": "harmonic phonons by finite displacements in r²SCAN", "program": "Our DFT code for the forces and phonopy 4.13 for the interpolation, with our own scripts for the force constants and sums", "known_error": "In our tests of r²SCAN on insulators without moments, the highest optical frequency at Γ, without any longitudinal shift, was typically 1.3% from the measured one (91 crystals) and the entropy at 298 K 1.2% (62), with nine in ten within about 6 and 4%, but one soft polar mode was 30% too low."}, "notes": ["The force constants are from frozen waves at 6 distinct wavevectors, on a superlattice that is at least 14 Å across.", "The LO–TO splitting is from Born charges and ε∞ found by perturbation theory in our DFT code with r²SCAN.", "The sums over the modes are given whether or not the crystal survives to each temperature, and leave out anharmonicity and thermal expansion.", "The sums also lack the part of the 4f electrons that are held in the core.", "An instability between the calculated wavevectors could be missed, as could a weak one to a uniform strain.", "The Debye temperature is that of a Debye spectrum with the same mean frequency, and can lie far from the usual one, which rests on the sound waves.", "The dispersion's lines are in the reciprocal axes of the conventional cell, and run from Γ up to the wave that doubles the primitive cell. A point with * is interpolated, which is least sure for the lowest branches, and can make a real mode imaginary. At ζ = 0 the longitudinal modes have their shift for that direction. Only the lowest and the highest modes are listed, and … stands for the rest.", "Wavevectors q are in the reciprocal axes of the conventional cell. After ≡ comes the shortest equivalent one.", "Our tests of these vibrations against measurement had no crystal with a partly filled 4f shell in the core.", "The remaining notes are on the crystal's structure and ground state.", "Sm is calculated as trivalent, with its 4f electrons held in the core, so their moment and levels are left out. Its PAW file is pslibrary's, regenerated with an added f projector that was set by agreement with VASP.", "Sm's empty 4f level may really lie below the conduction band, and narrow the gap.", "The gap in r²SCAN is usually too narrow, unless a real 4f level lies inside it."], "caution": "Some of these results are doubtful; see the notes after them.", "values": {"has_imaginary_modes": null, "highest_frequency_cm-1": 1353, "optical_frequencies_at_gamma_cm-1": [11, 40, 83, 89, 89, 90, 96, 105, 113, 113, 123, 131, 132, 134, 141, 150, 152, 155, 156, 157, 163, 171, 174, 178, 178, 183, 189, 199, 200, 212, 213, 227, 230, 237, 247, 256, 261, 309, 310, 315, 319, 321, 325, 335, 338, 343, 346, 358, 365, 388, 392, 398, 399, 456, 457, 463, 464, 469, 470, 475, 477, 492, 495, 496, 499, 534, 538, 548, 548, 572, 573, 577, 580, 673, 677, 692, 702, 724, 744, 793, 810, 911, 911, 986, 993, 1010, 1014, 1054, 1059, 1074, 1080, 1112, 1114, 1120, 1124, 1156, 1180, 1223, 1231, 1237, 1248, 1248, 1264, 1270, 1353], "frequencies_at_zone_boundary_cm-1": {"q = (0, 0, 1/2)": [22, 22, 52, 52, 58, 58, 79, 79, 100, 100, 114, 114, 117, 117, 122, 122, 137, 137, 150, 150, 154, 154, 163, 163, 175, 175, 183, 183, 190, 190, 203, 203, 216, 216, 231, 231, 245, 245, 260, 260, 309, 309, 318, 318, 324, 324, 337, 337, 346, 346, 362, 362, 390, 390, 399, 399, 456, 456, 463, 463, 470, 470, 478, 478, 494, 494, 498, 498, 536, 536, 548, 548, 572, 572, 579, 579, 675, 675, 697, 697, 739, 739, 802, 802, 911, 911, 990, 990, 1012, 1012, 1057, 1057, 1077, 1077, 1113, 1113, 1123, 1123, 1169, 1169, 1231, 1231, 1244, 1244, 1260, 1260, 1350, 1350], "q = (1/2, 1/2, 1/2)": [33, 38, 58, 67, 69, 79, 93, 95, 103, 104, 113, 114, 122, 122, 124, 126, 134, 136, 139, 146, 148, 157, 160, 163, 166, 169, 173, 174, 181, 184, 184, 196, 206, 208, 216, 229, 242, 245, 263, 267, 305, 306, 315, 320, 329, 332, 338, 343, 344, 349, 352, 360, 397, 398, 402, 405, 438, 449, 459, 461, 468, 471, 487, 489, 489, 497, 506, 532, 541, 548, 548, 550, 578, 579, 583, 584, 661, 667, 696, 706, 736, 736, 801, 805, 911, 911, 989, 1014, 1044, 1046, 1054, 1064, 1072, 1084, 1114, 1116, 1127, 1131, 1167, 1169, 1223, 1231, 1236, 1256, 1260, 1262, 1306, 1323], "q = (1, 0, 1/2) ≡ (0, 1, 1/2)": [34, 34, 59, 59, 78, 78, 91, 91, 107, 107, 113, 113, 121, 121, 127, 127, 134, 134, 146, 146, 154, 154, 156, 156, 165, 165, 179, 179, 186, 186, 192, 192, 206, 206, 225, 225, 249, 249, 259, 259, 305, 305, 319, 319, 319, 319, 326, 326, 358, 358, 365, 365, 384, 384, 396, 396, 453, 453, 462, 462, 467, 467, 488, 488, 505, 505, 525, 525, 543, 543, 553, 553, 578, 578, 580, 580, 664, 664, 708, 708, 732, 732, 798, 798, 911, 911, 1008, 1008, 1036, 1036, 1063, 1063, 1087, 1087, 1114, 1114, 1125, 1125, 1168, 1168, 1231, 1231, 1251, 1251, 1260, 1260, 1309, 1309], "q = (1, 0, 0) ≡ (0, 1, 0)": [36, 38, 67, 78, 79, 81, 83, 87, 89, 102, 105, 110, 116, 120, 126, 129, 131, 138, 144, 147, 149, 150, 154, 165, 172, 173, 174, 179, 180, 191, 192, 195, 206, 210, 216, 238, 248, 251, 253, 259, 304, 309, 316, 318, 319, 320, 325, 330, 349, 358, 365, 370, 383, 386, 396, 398, 453, 453, 459, 465, 466, 468, 488, 488, 503, 509, 521, 528, 541, 547, 547, 558, 577, 579, 580, 580, 660, 669, 698, 720, 722, 741, 788, 805, 911, 911, 1006, 1007, 1022, 1062, 1064, 1065, 1080, 1107, 1108, 1117, 1120, 1130, 1158, 1176, 1223, 1230, 1240, 1247, 1264, 1269, 1291, 1321], "q = (1/2, 1/2, 0)": [37, 39, 62, 68, 73, 82, 85, 90, 97, 101, 113, 115, 118, 123, 123, 125, 135, 137, 140, 149, 152, 158, 159, 160, 164, 168, 169, 175, 176, 186, 187, 199, 207, 212, 217, 229, 241, 250, 261, 266, 307, 308, 314, 322, 330, 335, 335, 338, 342, 350, 354, 362, 396, 397, 402, 405, 439, 449, 459, 462, 468, 470, 487, 488, 490, 496, 506, 532, 542, 547, 548, 548, 577, 579, 582, 587, 660, 670, 693, 710, 725, 743, 793, 810, 911, 911, 989, 1014, 1032, 1045, 1059, 1066, 1071, 1078, 1112, 1115, 1128, 1144, 1158, 1175, 1230, 1233, 1246, 1249, 1266, 1267, 1281, 1331]}, "dispersion_cm-1": {"(ζ, 0, 0)": {"ζ = 0": [0, 0, 0, 35, 40, 83, 89, 89, 90, 98, 105, 113, 114, 123, 131, 132, 134, "…", 1248, 1263, 1270, 1283, 1353], "ζ = 1/2*": [36, 42, 60, 66, 75, 79, 92, 93, 93, 106, 108, 115, 116, 123, 124, "…", 1247, 1266, 1270, 1281, 1332], "ζ = 1": [36, 38, 67, 78, 79, 81, 83, 87, 89, 102, 105, 110, 116, 120, 126, "…", 1247, 1264, 1269, 1291, 1321]}, "(0, ζ, 0)": {"ζ = 0": [0, 0, 0, 11, 40, 83, 89, 90, 90, 96, 105, 113, 113, 123, 131, 134, 138, "…", 1248, 1264, 1266, 1270, 1353], "ζ = 1/2*": [21, 35, 44, 49, 52, 85, 87, 92, 100, 102, 107, 111, 117, 119, 129, "…", 1248, 1264, 1269, 1276, 1339], "ζ = 1": [36, 38, 67, 78, 79, 81, 83, 87, 89, 102, 105, 110, 116, 120, 126, "…", 1247, 1264, 1269, 1291, 1321]}, "(0, 0, ζ)": {"ζ = 0": [0, 0, 0, 16, 40, 83, 89, 89, 90, 96, 105, 113, 114, 123, 131, 132, 134, "…", 1248, 1248, 1270, 1347, 1353], "ζ = 1/4*": [15, 21, 29, 43, 43, 71, 79, 91, 94, 102, 105, 114, 119, 121, 124, "…", 1247, 1252, 1267, 1348, 1352], "ζ = 1/2": [22, 22, 52, 52, 58, 58, 79, 79, 100, 100, 114, 114, 117, 117, 122, 122, 137, 137, 150, 150, 154, 154, 163, 163, 175, 175, 183, 183, 190, 190, "…", 1169, 1169, 1231, 1231, 1244, 1244, 1260, 1260, 1350, 1350]}}, "density_of_states": {"bin_width_cm-1": 100, "percent_of_modes": [8, 21, 8, 14, 10, 10, 3, 4, 1, 3, 7, 6, 6, 1]}, "mean_frequency_cm-1": 506, "mean_frequency_by_element_cm-1": {"K": 99, "Sm": 140, "P": 641, "O": 526}, "debye_temperature_of_the_mean_frequency_K": 972, "widest_gap_cm-1": 100, "branch_groups": [{"branches": 40, "range_cm-1": [0, 267], "kinetic_energy_percent": {"O": 56, "K": 15, "Sm": 15, "P": 14}}, {"branches": 12, "range_cm-1": [303, 373], "kinetic_energy_percent": {"O": 88, "P": 11}}, {"branches": 4, "range_cm-1": [383, 405], "kinetic_energy_percent": {"O": 83, "P": 17}}, {"branches": 16, "range_cm-1": [438, 558], "kinetic_energy_percent": {"O": 74, "P": 26}}, {"branches": 4, "range_cm-1": [571, 592], "kinetic_energy_percent": {"O": 75, "P": 25}}, {"branches": 2, "range_cm-1": [659, 677], "kinetic_energy_percent": {"O": 58, "P": 42}}, {"branches": 4, "range_cm-1": [692, 745], "kinetic_energy_percent": {"P": 55, "O": 45}}, {"branches": 2, "range_cm-1": [788, 810], "kinetic_energy_percent": {"P": 70, "O": 30}}, {"branches": 2, "range_cm-1": [910, 912], "kinetic_energy_percent": {"O": 88, "P": 12}}, {"branches": 12, "range_cm-1": [986, 1145], "kinetic_energy_percent": {"O": 80, "P": 20}}, {"branches": 2, "range_cm-1": [1156, 1180], "kinetic_energy_percent": {"O": 70, "P": 30}}, {"branches": 8, "range_cm-1": [1223, 1353], "kinetic_energy_percent": {"O": 55, "P": 45}}], "zero_point_energy_meV_per_atom": 94.2, "vibrational_free_energy_meV_per_atom": {"50 K": 94, "100 K": 92, "200 K": 83, "298 K": 68, "600 K": -9, "1000 K": -162}, "vibrational_entropy_J_per_K_mol_atoms": {"50 K": 1.7, "100 K": 5.1, "200 K": 11.9, "298 K": 17.6, "600 K": 30.8, "1000 K": 42.3}, "isochoric_heat_capacity_J_per_K_mol_atoms": {"50 K": 3.1, "100 K": 7.2, "200 K": 12.6, "298 K": 16.0, "600 K": 21.2, "1000 K": 23.4}, "isochoric_specific_heat_at_298_K_J_per_g_K": 0.572, "mean_on_site_force_constant_N_per_m": {"K": 29, "Sm": 224, "P": 1035, "O": 388}, "rms_displacement_along_one_axis_at_298_K_Å": null, "rms_displacement_along_one_axis_at_0_K_Å": null, "rms_displacement_by_axis_at_298_K_Å": null}, "structure": {"cell": {"a": 7.866, "b": 12.402, "c": 10.566, "beta": 110.7}, "sites": [["K", "4e", 0, 0.1838, 0.25], ["Sm", "4e", 0, 0.8804, 0.25], ["P", "8f", 0.0422, 0.3287, 0.9996], ["P", "8f", 0.2172, 0.4772, 0.4402], ["O", "8f", 0.0595, 0.2437, 0.5974], ["O", "8f", 0.0691, 0.4278, 0.9132], ["O", "8f", 0.0932, 0.3728, 0.4281], ["O", "8f", 0.151, 0.0135, 0.4184], ["O", "8f", 0.2112, 0.2988, 0.1133], ["O", "8f", 0.2192, 0.0259, 0.6757]], "relaxed_in": "r²SCAN", "starting_structure": "a measured one from the Crystallography Open Database"}, "ground_state": {"method": "r²SCAN", "program": "our DFT code", "energy_above_hull_meV_per_atom": 0, "magnetic_order_without_4f_moments": "none"}, "notes_on_the_results": {"notes": ["The mode of 11 cm⁻¹ at Γ is within the calculation's noise of zero, and so might be imaginary.", "The optical frequencies at Γ are without the shift of the longitudinal modes, which takes none above the highest.", "The zone's boundary is listed only where a wave doubles the cell. The softest mode there has 67% of its kinetic energy on K and 17% on O. K moves furthest.", "A mode at Γ or on the zone's boundary is too soft, beside the calculation's noise, to be sure of its frequency or that it's real, so the displacements are unsettled and may be far off, and the sums at 50 to 200 K are less sure than the rest."]}, "run_times": {"this_property": ["Our DFT code, r²SCAN single point (36 atoms, 24 k-points): 23 s on 4 vCPUs (AMD EPYC).", "Our DFT code, r²SCAN single point, 246 runs: from 13 s (36 atoms, 24 k-points) to 53 s (72 atoms, 12 k-points) on 16 vCPUs, summing to 2.0 h.", "Our DFT code, r²SCAN DFPT permittivity and Born charges with their ground state (36 atoms, 3×3×3 k-mesh): 3.9 min on 16 vCPUs (AMD EPYC).", "phonopy, phonon spectrum and thermal properties from given force constants (36 atoms): 13 s on 4 vCPUs (AMD EPYC).", "phonopy, phonon density of states from given force constants (36 atoms): 5 s on 4 vCPUs (AMD EPYC).", "phonopy, phonon dispersion from given force constants (36 atoms): 2 s on 4 vCPUs (AMD EPYC).", "Together these used 33 vCPU-hours."]}}